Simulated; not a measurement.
{"formula": "SrNi(CN)4·5H2O", "space_group": "C2/m", "property": "orbital make-up of the electronic states", "method": {"name": "r²SCAN+rVV10, with Löwdin's projections of the states", "program": "our DFT code", "known_error": "In our tests on 61 crystals, our DFT code and VASP agreed within 0.05 eV on a centre and 1 point on a share nine times in ten, but another choice of orbitals often changes a share by 10 to 60% of itself, and typically moves a centre by 0.1 eV, or by 0.3 for an early metal's d and 0.7 for a metal's p."}, "notes": ["Our DFT code projects the states on free atoms' orbitals, made orthogonal by Löwdin's method, and our own script averages over energy, so counts and shares are approximate.", "A shell's centre is the mean energy of the middle 80% of its filled states, over all its element's atoms, and its marks are the means around their 10% and 90% points. Its count includes its share of the bonds, so a formally empty shell has one too.", "What a shell has below the lowest energy that is counted, as in the 2s bands of N, O and F, is left out, so its count can be short.", "Energies are from the valence-band top, and states are counted down to −12 eV. A shell may have gaps between its marks, so its centre is a mean and needn't be a level. Weight in a distant band can pull a mark far out, and the centre too.", "The shares of the highest filled and the lowest empty state are means over any states that are degenerate with them. Those within 0.3 eV can differ, since a flatter band nearby can outweigh that state.", "The rest of the states lies in shells that aren't named, such as most elements' outer s, or in no orbital, as between the atoms. Most metals' empty p shells aren't projected on, so their neighbours' counts and shares take in part of that weight.", "The empty d shell of Sr is projected on for the shares, and not for the counts.", "The d shell of Sr is wide enough to take in part of the neighbours' states, so its weight in the filled states can be too high.", "The remaining notes are on the crystal's structure and ground state.", "The gap in r²SCAN+rVV10 is typically 20 to 30% too narrow, by our tests."], "structure": {"cell": {"a": 10.313, "b": 15.148, "c": 6.834, "beta": 97.14}, "sites": [["Sr", "4g", 0, 0.3716, 0], ["Ni", "2a", 0, 0, 0], ["Ni", "2c", 0, 0, 0.5], ["C", "4g", 0, 0.1208, 0], ["C", "4h", 0, 0.121, 0.5], ["C", "4i", 0.173, 0, 0.4742], ["C", "4i", 0.1732, 0, 0.9655], ["O", "4i", 0.4934, 0, 0.2514], ["O", "8j", 0.1534, 0.3193, 0.3156], ["O", "8j", 0.188, 0.3232, 0.8021], ["N", "4g", 0, 0.1975, 0], ["N", "4h", 0, 0.1978, 0.5], ["N", "4i", 0.2845, 0, 0.9508], ["N", "4i", 0.2849, 0, 0.4653], ["H", "4i", 0.4165, 0, 0.3229], ["H", "4i", 0.4297, 0, 0.6496], ["H", "8j", 0.1024, 0.2789, 0.3889], ["H", "8j", 0.1902, 0.3619, 0.4124], ["H", "8j", 0.2157, 0.2641, 0.7694], ["H", "8j", 0.2693, 0.3534, 0.8428]], "relaxed_in": "r²SCAN+rVV10", "starting_structure": "a measured one from the Crystallography Open Database"}, "values": {"filled_shells": {"Ni 3d": {"electrons_per_atom": 8.6, "centre_eV": -1.76, "lower_mark_eV": -5.4, "upper_mark_eV": -0.5}, "C 2p": {"electrons_per_atom": 2.5, "centre_eV": -3.98, "lower_mark_eV": -7.1, "upper_mark_eV": -2.5}, "O 2p": {"electrons_per_atom": 5.0, "centre_eV": -4.65, "lower_mark_eV": -8.2, "upper_mark_eV": -2.3}, "N 2p": {"electrons_per_atom": 3.7, "centre_eV": -3.4, "lower_mark_eV": -5.7, "upper_mark_eV": -1.9}, "H 1s": {"electrons_per_atom": 0.4, "centre_eV": -7.75, "lower_mark_eV": -8.7, "upper_mark_eV": -5.0}}, "shares_within_0.3_eV_of_the_valence_band_top_percent": {"Ni 3d": 86, "C 2p": 3, "N 2p": 2, "the rest": 9}, "shares_within_0.3_eV_of_the_conduction_band_bottom_percent": {"N 2p": 41, "C 2p": 36, "H 1s": 1, "Ni 3d": 1, "Sr 4d": 1, "O 2p": 1, "the rest": 19}, "shares_of_the_highest_filled_state_percent": {"Ni 3d": 88, "C 2p": 3, "N 2p": 1, "the rest": 8}, "shares_of_the_lowest_empty_state_percent": {"N 2p": 41, "C 2p": 37, "H 1s": 2, "Sr 4d": 2, "the rest": 19}}, "ground_state": {"method": "r²SCAN+rVV10", "program": "our DFT code", "energy_above_hull_meV_per_atom": 178, "magnetic_order": "none"}, "notes_on_the_results": {"notes": ["The remaining notes are on the crystal's structure and ground state.", "Its volume ends 5% smaller than in the measured structure from which it began. The calculation leaves out thermal and zero-point expansion."]}, "run_times": {"this_property": ["Our DFT code, r²SCAN+rVV10 single point with density of states, 2 runs (50 atoms, 36 k-points, 392-point k-mesh for the density of states): 83 to 84 s each on 16 vCPUs (AMD EPYC).", "Of these, the runs added for the analysis of the shells (methods run: r²SCAN+rVV10) used 22 vCPU-minutes.", "Of these, the runs added for the analysis of the band edges (methods run: r²SCAN+rVV10) used 22 vCPU-minutes.", "A calculation may also rest on runs that weren't added for it."]}}